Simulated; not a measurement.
{"formula": "CaYP7O20", "space_group": "C2/c", "property": "electric field gradients and quadrupole couplings", "method": {"name": "r²SCAN", "program": "dft", "known_error": "In our tests on 74 crystals, 83 quadrupole couplings of various elements lay typically 10% from the measured ones, and within 25% four times in five, though small ones can be far off."}, "notes": ["The gradients are for atoms at rest. Vzz is the tensor's principal value of largest size. A coupling is the size of eQVzz/h, for the isotope's tabulated quadrupole moment Q (Stone, IAEA, INDC(NDS)-0833, 2021). A site's number counts its element's sites in the structure's order.", "The remaining notes are on the crystal's structure and ground state.", "The gap in r²SCAN is typically 20 to 30% too narrow, by our tests."], "caution": "Some of these results are doubtful; see the notes after them.", "structure": {"cell": {"a": 24.846, "b": 6.9, "c": 10.728, "beta": 107.54}, "sites": [["Ca", "4a", 0, 0, 0], ["Y", "4c", 0.25, 0.25, 0], ["P", "4e", 0, 0.6428, 0.25], ["P", "8f", 0.0874, 0.3683, 0.2424], ["P", "8f", 0.1401, 0.121, 0.4617], ["P", "8f", 0.1784, 0.4273, 0.6702], ["O", "8f", 0.0112, 0.2581, 0.6392], ["O", "8f", 0.0521, 0.4922, 0.3123], ["O", "8f", 0.0558, 0.217, 0.156], ["O", "8f", 0.0818, 0.0658, 0.4504], ["O", "8f", 0.1155, 0.4795, 0.6721], ["O", "8f", 0.139, 0.296, 0.3589], ["O", "8f", 0.1691, 0.2242, 0.5994], ["O", "8f", 0.1817, 0.024, 0.9449], ["O", "8f", 0.1957, 0.426, 0.0887], ["O", "8f", 0.2148, 0.3954, 0.8062]], "relaxed_in": "r²SCAN", "starting_structure": "a calculated one from the Materials Project"}, "values": {"sites": {"Ca": {"Vzz_1e21_V_per_m2": 2.31, "asymmetry": 0.88, "isotope": "43Ca", "quadrupole_coupling_size_MHz": 2.28, "highest_NQR_line_MHz": 0.448}, "Y": {"Vzz_1e21_V_per_m2": -1.99, "asymmetry": 0.09}, "P1": {"Vzz_1e21_V_per_m2": -10.1, "asymmetry": 0.47}, "P2": {"Vzz_1e21_V_per_m2": -6.14, "asymmetry": 0.26}, "P3": {"Vzz_1e21_V_per_m2": -8.77, "asymmetry": 0.54}, "P4": {"Vzz_1e21_V_per_m2": -7.32, "asymmetry": 0.54}, "O1": {"Vzz_1e21_V_per_m2": 8.02, "asymmetry": 0.05, "Vzz_axis": "towards a neighbouring P", "isotope": "17O", "quadrupole_coupling_size_MHz": 4.96, "highest_NQR_line_MHz": 1.49}, "O2": {"Vzz_1e21_V_per_m2": 13.4, "asymmetry": 0.46, "Vzz_axis": "at 23° to its shortest bond (to P)", "isotope": "17O", "quadrupole_coupling_size_MHz": 8.27, "highest_NQR_line_MHz": 2.39}, "O3": {"Vzz_1e21_V_per_m2": 8.0, "asymmetry": 0.11, "Vzz_axis": "towards a neighbouring P", "isotope": "17O", "quadrupole_coupling_size_MHz": 4.95, "highest_NQR_line_MHz": 1.48}, "O4": {"Vzz_1e21_V_per_m2": 8.04, "asymmetry": 0.09, "Vzz_axis": "towards a neighbouring P", "isotope": "17O", "quadrupole_coupling_size_MHz": 4.98, "highest_NQR_line_MHz": 1.49}, "O5": {"Vzz_1e21_V_per_m2": 14.5, "asymmetry": 0.38, "Vzz_axis": "at 20° to its shortest bond (to P)", "isotope": "17O", "quadrupole_coupling_size_MHz": 8.96, "highest_NQR_line_MHz": 2.62}, "O6": {"Vzz_1e21_V_per_m2": 13.5, "asymmetry": 0.4, "Vzz_axis": "at 24° to its shortest bond (to P)", "isotope": "17O", "quadrupole_coupling_size_MHz": 8.33, "highest_NQR_line_MHz": 2.43}, "O7": {"Vzz_1e21_V_per_m2": 14.5, "asymmetry": 0.27, "Vzz_axis": "at 18° to its shortest bond (to P)", "isotope": "17O", "quadrupole_coupling_size_MHz": 8.99, "highest_NQR_line_MHz": 2.66}, "O8": {"Vzz_1e21_V_per_m2": 8.97, "asymmetry": 0.1, "Vzz_axis": "towards a neighbouring P", "isotope": "17O", "quadrupole_coupling_size_MHz": 5.55, "highest_NQR_line_MHz": 1.66}, "O9": {"Vzz_1e21_V_per_m2": 8.71, "asymmetry": 0.08, "Vzz_axis": "towards a neighbouring P", "isotope": "17O", "quadrupole_coupling_size_MHz": 5.39, "highest_NQR_line_MHz": 1.62}, "O10": {"Vzz_1e21_V_per_m2": 8.87, "asymmetry": 0.04, "Vzz_axis": "towards a neighbouring P", "isotope": "17O", "quadrupole_coupling_size_MHz": 5.49, "highest_NQR_line_MHz": 1.65}}}, "ground_state": {"method": "r²SCAN", "program": "dft", "energy_above_hull_meV_per_atom": 3, "magnetic_order": "none"}, "notes_on_the_results": {"notes": ["By Löwdin's projections, O5's p orbital along the axis of Vzz holds 1.47 electrons, and the two across it 1.81 each on average; O6's p orbital along the axis of Vzz holds 1.48 electrons, and the two across it 1.80 each on average; O7's p orbital along the axis of Vzz holds 1.48 electrons, and the two across it 1.82 each on average. These counts move charge from anions to cations, so they compare only between sites with like neighbours, and to about 0.03 electron. In our tests such counts followed large changes of a gradient, but not always those of about 10%.", "Where the asymmetry is near 1, Vzz's sign and axis say little."]}, "run_times": {"this_property": ["r²SCAN single point with electric field gradients (58 atoms, 48 k-points): 25 s on 16 vCPUs (AMD EPYC).", "r²SCAN single point (58 atoms, 48 k-points): 42 s on 16 vCPUs (AMD EPYC).", "Together these used 18 vCPU-minutes."]}}